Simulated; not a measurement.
{"defect": "a dangling bond on N, backed by three Ga", "passivant": "F", "place": "1.0 Å into the GaN from interface 2, the N face, (000-1), of GaN under Si₃N₄", "stack": "Si₃N₄ on the polar faces of GaN", "series": ["one dangling bond's passivants (at H174, a dangling bond on N, backed by three Ga) in a stack of Si₃N₄ on the polar faces of GaN, by the passivant", "F on the dangling bonds in a stack of Si₃N₄ on the polar faces of GaN", "F, at the dangling bond that H174 leaves in a stack of Si₃N₄ on the polar faces of Al₀.₂₅Ga₀.₇₅N, and in stacks of the same bonding, by the channel's share of Al"], "model": "The clean cell has 292 atoms and is 11.5 × 11.5 Å in the plane. It repeats 12 Å of GaN and 11 Å of amorphous Si₃N₄, with no vacuum. In the plane the GaN has r²SCAN's lattice constant (a = 3.184 Å). The film is one small network of about 3.0 g/cm³, which stands in for the glass. 10% of its atoms are H, which its band edges and permittivity leave out. Interface 1 has 13 Ga–N bonds to the film. Interface 2 has seven N–Si bonds to the film, with three threefold N atoms left unbonded to it. Both faces' bonding was chosen by counting electrons, to fill every bond and to offset the crystal's polarisation. In r²SCAN the highest filled level, which lies mostly on N in the film, is 0.4 eV over the channel's valence edge. The cell has one twofold N atom, five fourfold N atoms and one fivefold Si atom. The cell is one of 48 networks that were annealed by switching bonds under a model of springs, with 21 H atoms on chosen sorts of site. The learned potential PET-MAD relaxed the lowest, and r²SCAN chose among eight for a low energy, a clean gap, a small field in the channel and a usual density. The cell was aged until 47 anneals and pushes with PET-MAD proposed nothing that r²SCAN put 0.01 eV lower. r²SCAN then relaxed its atoms and its period. A real interface has many local structures, and this is only one.", "method": "Plane-wave PAW DFT in our DFT code, with waves that fade out about a cutoff of 510 eV and end at 561, the one k-point (¼, ¼, ¼) and 0.01 eV of Gaussian smearing. The meta-GGA r²SCAN and the screened hybrid HSE06 each relaxed all the atoms, at a fixed lattice. The learned potential PET-MAD, which knows no charge, relaxed 12 starts of the bare defect and 40 with the passivant, and proposed their forms. Rough neutral single points, and then the relaxed states' orbitals, suggested which charges could be stable with the Fermi level between about 0.0 and 4.7 eV on HSE06's scale below. No charge past ±4 was tried, nor past ±2 in a cell that differs from the clean one only by an O atom or an added H. r²SCAN relaxed the likeliest forms, and any that were built by rule, with the charge +1, 0 or −1 when bare and 0, −1 or −2 with the passivant. In each charge that the passivated one held, it also relaxed any new form among the lowest two that another learned potential found from those forms and 32 or more distortions. For the passivated defect that search had two rounds, whose starts and forms are counted together, repeats included. The second had more and other distortions, and handed up to twice as many forms to r²SCAN. HSE06 relaxed the lowest of them, and further starts. Each charge's lowest state was then solved again with a free spin and a search for lower electronic states. A charge counts only if it stays at the defect, and its periodic images are removed by this study's own solution of Komsa and Pasquarello's model for layered dielectrics. The single points are only of the charges that HSE06 holds. So small a cell can't show a shallow level. A layer's band edges are calculated apart, in the same functional on a k-mesh, and lined up by the potential at its inner atoms. They are the bulk material's, and lack a thin layer's confinement, though a monolayer's are those of the lone sheet. A crystal's have r²SCAN's shift from spin–orbit coupling, which nothing else has, and a glass's lie in the tails of its bands. No energy has vibrations or temperature.", "known_errors": "Against 10 measured activation energies of H₂'s reaction with dangling bonds and of the H's loss, with zero-point terms, HSE06 was 0.35 eV off on average (16% of their size). That missed our marks, but beat predicting no change between like cases. The others' mean misses were: HISS 0.36 eV (17%), r²SCAN 0.39 eV (18%). At the Si and Ge of a channel, its barriers counted from H₂ in the gas were on average 0.33 eV too low (21%), and its energies to free an H atom 0.48 eV too high (18%). Some of the measured barriers count from H₂ dissolved in the oxide, which could move that first error by 0.1 eV (6%) either way. Those are all in Si, SiGe, SiC or SiO₂, and no other material's, passivant's or step's energy was checked. r²SCAN's anharmonic X–H stretches were on average 2.6% from 12 measured ones, some of them on free surfaces. That failed our check, as it did no better between like cases than predicting no change. Against 10 measured levels of dangling bonds at Si and SiC under SiO₂, HSE06 was 0.58 eV off on average (28% of the gap). That failed our check, as it did no better between like cases than predicting no change. On Si its +1/0 levels were on average 0.31 eV too low (28%), and its 0/−1 levels 0.13 eV too high (12%). On SiC those of a C adatom over a second-layer C, which may not be the measured centre, were 2.01 eV too high (62%). On the hollow site, which was tried afterwards, its +1/0 level was 0.43 eV too low (13%), and its 0/−1 level 0.92 eV too high (28%). Against 46 measured levels of main-group defects in bulk crystals, placed in the middle of such stacks' channels, HSE06 gave a value for 43, and was 0.13 eV off on average (7% of the gap). That missed our marks, but beat predicting no change between like cases. Against 24 measured levels of transition metals placed likewise, HSE06 was 0.18 eV off on average (13% of the gap). That passed our check. Against 9 measured levels in insulators, which are less surely assigned, HSE06 gave a value for 7, and was 0.54 eV off on average (8% of the insulator's calculated gap), mostly too low. That missed our marks, but beat predicting no change between like cases. Against 36 measured valence offsets at insulators, HSE06 was 0.73 eV off on average (36% of their size), mostly too low. That missed our marks, but beat predicting no change between like cases. HSE06's isotropic hyperfine couplings were a median of 22% from 9 measured ones. That missed our marks, but beat predicting no change between like cases. This stack's HSE06 barrier for holes from amorphous Si₃N₄ into GaN, at its (0001) face, is 0.10 eV (23%) over the median of 4 laboratories' measurements, which span 1.6 eV. This stack's HSE06 barrier for holes from GaN into amorphous Si₃N₄, at its (000-1) face, is 0.51 eV (11% of the latter layer's calculated gap) under the median of 2 laboratories' measurements. At the nitride's K centre (a dangling bond on Si with three N behind it), HSE06 had the neutral's spin on that Si, as measured, at 6 of 6 sites, and the measured negative U at 2 of 6 sites (with no value at 1). The mean of its two levels was 1.22 eV too low (27% of the gap). This is no independent check. A 4×4 k-mesh moved r²SCAN's formation energies of seven defects by up to 0.03 eV (about 1%) in a stack on Si that is 12 Å wide, and a Si vacancy's by 0.18 eV (about 5%) in one of 11 Å. The search for forms had one round unless the method says two, and it can miss a lower one, above all in a glass. After one round, a harder search put some charge over 0.1 eV lower in r²SCAN in 18 of 70 random defects, by 0.55 eV on average (19% of those formation energies) and up to 1.3. After two, a third round did so in 8 of 50 others, by 0.47 eV on average (23% of those formation energies) and up to 1.0. A state with fewer than two unpaired electrons had our DFT code's light search for lower electronic states, and its standard one lowered none of 180 such states. In 139 defects, VASP's r²SCAN levels on the same structures differed by 0.02 eV on average (0.8% of the first layer's HSE06 gap). In 73 cases drawn at random, a wider search from another seed found a passivated form over 0.1 eV lower in r²SCAN for 21, by up to 3.44 eV (74% of its binding energy). In 69 cases, VASP's r²SCAN binding energy on the same structures differed by 0.03 eV on average (0.5%).", "notes": ["The stack was built round an H atom at this site, so a larger passivant may have less room than one that was there as the insulator grew.", "In each charge the search preferred forms in which the passivant stays as a cap on that atom. One with other bonds can be lower.", "In HSE06's charge −1 the passivant has left the defect's own atoms, and bonds to Si230.", "In HSE06's charge −2 the passivant has left the defect's own atoms, and bonds to Si230.", "The lone interstitial: In HSE06's charge +1 it brings the new bonds N5–Ga50, Ga50–F293 and N65–F293. In HSE06's charge −1 it brings the new bonds Ga50–F293, Ga51–F293 and Ga56–F293.", "Where a charge has rebonded, that goes into its binding and reaction energies too.", "In HSE06 the valence band of amorphous Si₃N₄ reaches into the gap of GaN, to 0.28 eV, so a level or a Fermi level under that lies in that band.", "With the passivant: In HSE06's charge −1 and −2 every held start rebonded, so that the defect left the site at which it was made, or spread into the glass. A level to a charge that stayed includes that rearrangement, which needn't be undone when the carrier returns.", "With the passivant: In r²SCAN charge 0 lies 0.77 eV lower, by its relaxation alone, once the defect has moved to a site nearby, which isn't counted here.", "With the passivant: In charge −1 it lies 0.0 Å into the amorphous Si₃N₄ from interface 2, the N face, (000-1), of GaN under Si₃N₄.", "With the passivant: In charge −2 it lies 0.0 Å into the amorphous Si₃N₄ from interface 2, the N face, (000-1), of GaN under Si₃N₄."], "conventions": "Edges, levels and orbitals count from each functional's own valence edge of GaN, where that layer comes nearest to the bare defect, though a lone interstitial inside that layer counts from the edge at its own place. A built-in field makes that edge vary with depth, which moves any energy that changes the charge. A binding energy is what it takes to remove the passivant, and a reaction energy is negative where passivation gives energy off. An energy at an edge or at mid-gap has the Fermi level there in GaN, and each defect in its lowest held charge. Atoms keep their numbers in the clean stack, added ones follow those, and z runs across the layers. Each near atom is at its periodic image nearest the defect, so a bond may cross the cell's edge. An IAO charge is an atom's charge in our DFT code's intrinsic atomic orbitals.", "band_edges_eV": {"HSE06": {"GaN": {"valence": 0.0, "conduction": 3.21}, "amorphous Si₃N₄": {"valence": 0.28, "conduction": 4.72}}, "HISS": {"GaN": {"valence": 0.0, "conduction": 4.06}, "amorphous Si₃N₄": {"valence": 0.21, "conduction": 5.49}}, "TASK": {"GaN": {"valence": 0.0, "conduction": 3.11}, "amorphous Si₃N₄": {"valence": 0.36, "conduction": 4.87}}, "r²SCAN": {"GaN": {"valence": 0.0, "conduction": 2.36}, "amorphous Si₃N₄": {"valence": 0.37, "conduction": 3.92}}, "G₀W₀ from HSE06, in the bulk crystal, on HSE06's scale, with no like correction to the defect's levels": {"known_error": "G₀W₀'s edges aren't shown to be better than the hybrids'. It has no vertex terms or vibrations, its gap of Si is 1.41 eV, or 26% over the 1.12 measured at room temperature, and a start from r²SCAN made seven crystals' gaps 6 to 15% narrower.", "GaN": {"valence": -0.8, "conduction": 3.11}}}, "binding_energy_eV": {"against a free F atom": {"with both in charge 0": {"HSE06": 2.04, "HISS": 1.99, "r²SCAN": 2.12}, "with both in charge −1": {"HSE06": 2.4, "HISS": 2.45, "r²SCAN": 2.78}, "at the valence edge": {"HSE06": 2.04, "HISS": 1.99, "r²SCAN": 2.12}, "at mid-gap": {"HSE06": 2.4, "HISS": 2.45, "r²SCAN": 2.78}, "at the conduction edge": {"HSE06": 3.74, "HISS": 4.19, "r²SCAN": 3.73}}, "against interstitial F, as found at one place 4.9 Å into the GaN": {"at the valence edge, where HSE06 gives that the charge +1": {"HSE06": 1.16, "r²SCAN": 1.61}, "at mid-gap, where HSE06 gives that the charge −1": {"HSE06": 2.14, "r²SCAN": 2.0}, "at the conduction edge, where HSE06 gives that the charge −1": {"HSE06": 1.87, "r²SCAN": 1.77}}}, "reaction_energy_at_mid-gap_eV": {"exchanging atoms with F₂ molecules": {"HSE06": -1.62, "HISS": -1.81, "r²SCAN": -1.92}, "from HF, giving off 1/2 H₂": {"HSE06": 1.28, "HISS": 1.23, "r²SCAN": 0.89}}, "effect on the gap of GaN": {"bare, it has a deep level in the gap; with the passivant, it has a deep level in the gap, with a charge that has rebonded": ["HSE06", "HISS", "TASK", "r²SCAN"]}, "lowest_held_charges_as_the_Fermi_level_rises_through_that_gap": {"bare": {"HSE06": ["0", "−1"], "HISS": ["0", "−1"], "TASK": ["0", "−1"], "r²SCAN": ["0", "−1"]}, "passivated": {"HSE06": ["0", "−1", "−2"], "HISS": ["0", "−1", "−2"], "TASK": ["0", "−1", "−2"], "r²SCAN": ["0", "−1", "−2"]}}, "charge_transition_levels_eV": {"bare": {"0/−1": {"HSE06": 1.38, "HISS": 1.78, "TASK": 0.91, "r²SCAN": 0.92}}, "passivated": {"0/−1": {"HSE06": 1.01, "HISS": 1.31, "TASK": 0.2, "r²SCAN": 0.26}, "−1/−2": {"HSE06": 1.87, "HISS": 2.32, "TASK": 1.41, "r²SCAN": 1.41}}}, "agreement_of_the_functionals": {"spread_of_the_binding_energy_at_mid-gap": "0.38 eV, or 16% of HSE06's binding energy", "all_give_the_reaction_with_the_elements_one_sign": true}, "bare_at_mid-gap_in_HSE06": [{"charge": "−1", "net_spin_moment_mu_B": 0, "atoms": [{"atom": "N13", "bonds_angstrom": {"Ga26": 1.841, "Ga27": 1.842, "Ga29": 1.852}, "bond_angles_degrees": [111.8, 113.3, 115.3], "iao_charge": -0.93, "iao_charge_in_the_clean_stack": -0.83}], "largest_move_of_a_host_atom_angstrom": {"within 5 Å": 0.16, "beyond": 0.1}, "localised_orbitals": [{"eV": 0.96, "spin": "both", "filling": 1.0, "share_on_the_near_atoms": 0.86, "largest_shares": {"N13": 0.51, "N173": 0.12}}], "included_correction_for_periodic_images_eV": 0.11}], "passivated_in_HSE06": [{"charge": "0", "net_spin_moment_mu_B": 0, "atoms": [{"atom": "F293", "bonds_angstrom": {"N13": 1.447}, "iao_charge": -0.21}, {"atom": "N13", "bonds_angstrom": {"F293": 1.447, "Ga27": 1.95, "Ga26": 1.959, "Ga29": 1.995}, "bond_angles_degrees": [94.7, 97.1, 113.8, 114.1, 114.6, 120.2], "iao_charge": -0.41, "iao_charge_in_the_clean_stack": -0.83}], "new_bonds_angstrom": {"N13–F293": 1.45}, "largest_move_of_a_host_atom_angstrom": {"within 5 Å": 0.29, "beyond": 0.19}, "localised_orbitals": [{"eV": 4.8, "spin": "both", "filling": 0.0, "share_on_the_near_atoms": 0.46, "largest_shares": {"N13": 0.17, "F293": 0.11, "N44": 0.04, "Si221": 0.04}}], "included_correction_for_periodic_images_eV": 0.0}, {"charge": "−1", "net_spin_moment_mu_B": 1, "atoms": [{"atom": "F293", "bonds_angstrom": {"Si230": 1.701}, "iao_charge": -0.57}, {"atom": "N13", "bonds_angstrom": {"Ga27": 1.901, "Ga29": 1.906, "Ga26": 1.908}, "bond_angles_degrees": [114.0, 118.9, 119.9], "iao_charge": -0.58, "iao_charge_in_the_clean_stack": -0.83}], "new_bonds_angstrom": {"Si230–F293": 1.7}, "largest_move_of_a_host_atom_angstrom": {"within 5 Å": 0.48, "beyond": 0.34}, "hirshfeld_spins": {"N13": 0.73}, "hyperfine_couplings_MHz": [{"atom": "F293", "isotope": "F-19", "isotropic": 144.1, "principal_values": [55.8, 56.4, 320.1]}, {"atom": "N13", "isotope": "N-14", "isotropic": 41.1, "principal_values": [1.0, 1.1, 121.2]}, {"atom": "Ga27", "isotope": "Ga-69", "isotropic": -105.8, "principal_values": [-108.5, -106.5, -102.3]}, {"atom": "N44", "isotope": "N-14", "isotropic": 8.5, "principal_values": [5.8, 5.9, 14.0]}], "localised_orbitals": [{"eV": 2.58, "spin": "down", "filling": 0.0, "share_on_the_near_atoms": 0.92, "largest_shares": {"N13": 0.65}}], "included_correction_for_periodic_images_eV": 0.09, "near_atoms_angstrom": {"N13": [0.41, 0.1, 0.82], "F293": [-0.36, -0.02, -1.49], "Ga26": [-0.11, -1.71, 1.15], "Ga27": [-0.95, 1.38, 1.2], "Ga29": [2.23, 0.61, 1.0], "Si230": [0.87, 0.41, -2.58], "H163": [-2.63, 0.87, -0.45], "N246": [1.93, -0.99, -1.85], "N11": [-2.68, 0.84, 0.57], "N8": [-1.82, -2.25, 0.44], "N173": [0.81, 2.09, -2.08], "H168": [-2.4, -0.96, -1.69], "N10": [1.23, -2.84, 0.37], "Si219": [1.3, -2.58, -1.41], "Si167": [-1.9, -2.28, -1.32], "N248": [-0.31, -2.72, -2.07], "N41": [-0.09, -1.7, 3.08], "Ga58": [0.4, 0.1, 3.67], "N44": [2.16, 0.62, 3.0]}}, {"charge": "−2", "net_spin_moment_mu_B": 0, "atoms": [{"atom": "F293", "bonds_angstrom": {"Si230": 1.66}, "iao_charge": -0.57}, {"atom": "N13", "bonds_angstrom": {"Ga27": 1.826, "Ga26": 1.828, "Ga29": 1.829}, "bond_angles_degrees": [115.3, 119.2, 121.0], "iao_charge": -0.93, "iao_charge_in_the_clean_stack": -0.83}], "new_bonds_angstrom": {"Si230–F293": 1.66}, "largest_move_of_a_host_atom_angstrom": {"within 5 Å": 0.54, "beyond": 0.31}, "localised_orbitals": [{"eV": 1.36, "spin": "both", "filling": 1.0, "share_on_the_near_atoms": 0.85, "largest_shares": {"N13": 0.5, "N173": 0.11}}], "included_correction_for_periodic_images_eV": 0.38}], "higher_forms_with_the_passivant": {"charge 0": {"r²SCAN": [{"eV_higher": 0.92, "net_spin_moment_mu_B": 0, "new_bonds_angstrom": {"N13–F293": 1.49, "H163–N263": 1.04}, "broken_bonds_angstrom": {"N11–H163": 2.24}}]}}, "run_times": ["r²SCAN relaxation in our DFT code, 13 runs (291 to 293 atoms): 60 to 767 s each on 16 vCPUs (AMD EPYC, AMD EPYC 9755, Intel Xeon).", "search of the defect's forms with the learned potential PET-MAD, 5 runs (291 to 293 atoms): 271 to 449 s each on 16 vCPUs (AMD EPYC, Intel Xeon).", "r²SCAN single point with a search for lower states in our DFT code, 4 runs (291 to 292 atoms): 124 to 2,299 s each on 16 vCPUs (AMD EPYC, Intel Xeon).", "r²SCAN rough single points on the proposed forms in our DFT code, 8 runs (291 to 293 atoms): 49 to 373 s each on 16 vCPUs (AMD EPYC, Intel Xeon).", "HSE06 relaxation in our DFT code, 3 runs (291 to 292 atoms): 374 to 2,087 s each on 16 vCPUs (AMD EPYC, Intel Xeon).", "HSE06 single point with a search for lower states in our DFT code, 4 runs (292 to 293 atoms): 599 to 1,393 s each on 32 vCPUs (AMD EPYC, Intel Xeon).", "HSE06 relaxation in our DFT code (291 atoms): 955 s on 32 vCPUs (Intel Xeon).", "HSE06 single point with a search for lower states in our DFT code, 2 runs (291 atoms): 35 to 41 s each on one H200.", "HISS single point with a search for lower states in our DFT code, 2 runs (291 atoms): 51 to 53 s each on one H200.", "HISS single point with a search for lower states in our DFT code (292 atoms): 620 s on 32 vCPUs (AMD EPYC).", "TASK single point with a search for lower states in our DFT code, 3 runs (291 to 292 atoms): 135 to 505 s each on 16 vCPUs (AMD EPYC, Intel Xeon).", "r²SCAN relaxation in our DFT code, 14 runs (292 to 293 atoms): 11 to 32 s each on one H100.", "relaxations with a learned potential, and not DFT, 12 runs (292 to 293 atoms): 6 to 16 s each on one shared H100.", "r²SCAN single point with a search for lower states in our DFT code, 6 runs (292 to 293 atoms): 12 to 25 s each on one H100.", "HSE06 relaxation in our DFT code, 6 runs (292 to 293 atoms): 18 to 28 s each on one H100.", "HSE06 single point with a search for lower states in our DFT code, 3 runs (292 atoms): 40 to 47 s each on one H100.", "HISS single point with a search for lower states in our DFT code, 3 runs (292 atoms): 56 to 60 s each on one H100.", "TASK single point with a search for lower states in our DFT code, 3 runs (292 atoms): 13 to 19 s each on one H100."]}